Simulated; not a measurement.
{"material": "amorphous SiO₂/largely crystalline HfO₂ with an oxide layer of 50% In and 50% Nb", "family": "dipole layers between amorphous silica and largely crystalline hafnia", "design": {"dopant": "Nb", "codopant": "In", "share": 50}, "added_cations_1e14_per_cm2": {"In": 3.63, "Nb": 3.63}, "method": "Learned potentials made this structure. NEP89 quenched the two films, and PET-MAD relaxed them, and then, with every mass set to 25 u, melted the middle of the stack at 5000 K, held it at 3200 K for 4.5 ps, cooled it to 1400 K in 9 ps and then to 100 K, and relaxed it. r²SCAN at 500 eV (PAW, Γ point, dipole correction) then relaxed it for up to 12 steps, towards 0.12 eV/Å. Atoms tagged 0 stayed where the potentials put them, and those tagged 2 moved as one body. The undoped stacks' and crystalline oxides' values were calculated beforehand in the DFT code, with the same PAW files. A threshold shift is the vacuum step of a blank, which is the same stack with a layer of HfO₂, less this stack's.", "check_against_measurements": "This method missed its check: for six elements, differences between mean shifts were 0.32 V off, where 0.25 was allowed and predicting no change gives 0.44. That supports a large change's direction, and not its size. The other quantities are unchecked. No measured shift was compared for In. No measured shift was compared for Nb.", "limits": "There is no silicon channel, gate metal or fixed charge, and the layer was put at the interface by hand. The potentials have no explicit long-range electrostatics. PET-MAD's energies favour large dipoles more than r²SCAN's do, so it probably exaggerates differences between layers. The slab's free faces can set its gap. The melt's height is fixed by an assumed volume for each oxide, which the added thickness mostly repeats.", "note": "This is one small glass. Its step scatters from glass to glass by 0.6 to 1.2 V, depending on the layer, so only the mean of many is a prediction. A state's shares are as the DFT code divides it among the atoms, and another division would give other shares.", "zero_of_the_shifts": "The blank only adds HfO₂ to HfO₂, which should shift nothing, yet its vacuum step lies 0.26 ± 0.05 V from that of the stack with no layer, for an unknown cause. So the zero of these shifts is unsure by about that much, and those from the blank were mostly more negative than the measured ones. This layer's mean shift is negative from the blank and positive from the stack with no layer, so the calculation doesn't show which way it moves a threshold.", "threshold_shift_of_all_cells_V": {"mean": -0.036, "standard_error": 0.068, "cells": 126, "mean_from_the_stack_with_no_layer": 0.229}, "r2SCAN": {"vacuum_step_hafnia_less_silica_eV": -1.151, "slab_gap_eV": 3.287, "highest_filled_state_shares": {"Si": 0.0, "O": 0.95, "Hf": 0.05, "Nb": 0.0, "In": 0.0}, "lowest_empty_state_shares": {"Si": 0.02, "O": 0.45, "Hf": 0.03, "Nb": 0.27, "In": 0.23}, "threshold_shift_V": -0.393, "largest_force_left_eV_per_angstrom": 0.059, "dopants": {"In": {"effective_coordination_number": 4.27, "oxygen_bond_angstrom": 2.096, "share_of_its_oxygens_on_Si": 0.47, "share_of_its_oxygens_on_Hf": 0.4}, "Nb": {"effective_coordination_number": 4.79, "oxygen_bond_angstrom": 1.927, "share_of_its_oxygens_on_Si": 0.11, "share_of_its_oxygens_on_Hf": 0.68}}, "Si_O_Si_bridges": 44, "oxygens_on_one_Si": 8, "O_O_bonds": 0}, "structure_from_the_learned_potentials": {"cell_angstrom": [10.5, 10.5, 29.0], "elements": "Si O Si Si Si O O O O Si O O Si O O O O O Si O O Si O O Si Si O Si O Si O O O O Si O O Si O Si O O O Si Si O Si Si Si O Si O O O Si O O O O O O O O Si O O O O O Si O O Hf O Hf O O O O O O Hf O O O Hf Hf O Hf O O Hf Hf Hf O O Hf O Hf O O Hf Hf Hf O Hf O O O Hf O O Hf Hf Hf O O O O O O Hf O O Hf O O O O O O O O O O Hf O O Hf Hf O O O O Nb O O Nb O O In O O O Nb Nb O O O O In O O In O O In O", "tags": "000010011100010000011100110110011101101110000110110000111001101111001000221212122212212122222111211121122122221122122121122111222221111112111111111111111111111111111111", "positions_angstrom": [[8.664, 9.329, 6.045], [10.185, 8.838, 5.984], [7.684, 6.596, 5.898], [7.259, 2.282, 8.324], [7.869, 1.302, 11.262], [2.057, 10.131, 5.966], [5.978, 1.662, 7.531], [2.524, 5.877, 11.245], [4.648, 7.447, 11.811], [2.818, 2.365, 8.904], [9.453, 3.037, 5.052], [3.985, 9.291, 7.442], [4.941, 5.082, 6.072], [9.914, 9.566, 9.9], [10.035, 4.465, 7.301], [1.264, 8.725, 8.03], [8.048, 9.364, 7.566], [1.68, 3.224, 8.098], [7.469, 8.053, 8.365], [3.364, 10.416, 12.207], [3.616, 7.349, 9.373], [2.3, 0.531, 13.361], [6.226, 5.941, 5.555], [8.746, 0.332, 5.435], [5.241, 4.4, 9.015], [3.954, 6.496, 10.736], [8.416, 2.32, 7.209], [9.778, 7.026, 13.132], [4.124, 3.248, 9.122], [5.539, 1.998, 5.985], [4.389, 0.881, 5.714], [9.248, 8.195, 12.154], [0.596, 7.31, 10.1], [7.794, 1.569, 9.665], [3.386, 0.126, 6.756], [2.685, 1.548, 10.333], [0.566, 4.806, 9.789], [2.026, 5.938, 5.919], [6.648, 1.865, 12.139], [3.179, 0.003, 10.557], [6.718, 3.743, 8.862], [6.88, 1.986, 5.062], [7.811, 8.13, 5.297], [4.512, 8.522, 8.743], [0.859, 4.606, 8.215], [0.042, 2.664, 14.319], [9.96, 1.428, 13.391], [1.22, 8.806, 6.409], [0.936, 5.951, 10.877], [5.031, 5.349, 10.306], [9.922, 4.499, 5.672], [8.8, 5.603, 5.276], [1.813, 5.718, 7.52], [5.887, 7.891, 8.224], [8.738, 8.977, 10.862], [10.483, 5.885, 12.182], [5.453, 10.114, 14.45], [4.932, 5.23, 7.675], [3.539, 5.602, 5.453], [1.933, 9.531, 10.375], [0.704, 0.402, 13.083], [0.9, 5.006, 5.156], [4.481, 9.793, 9.869], [0.795, 8.791, 9.553], [7.86, 7.999, 9.914], [2.676, 5.733, 16.621], [4.967, 3.49, 5.761], [1.839, 7.519, 5.666], [7.82, 10.175, 11.416], [8.409, 1.913, 5.638], [7.998, 6.759, 7.513], [3.024, 1.074, 7.999], [6.293, 5.177, 22.422], [7.405, 3.427, 22.132], [4.625, 0.068, 19.798], [10.126, 10.425, 21.934], [0.779, 1.571, 20.152], [7.736, 1.678, 23.946], [6.947, 2.731, 15.455], [4.927, 1.675, 23.898], [10.125, 3.42, 21.93], [3.629, 10.424, 23.521], [6.072, 6.833, 18.268], [2.157, 10.424, 22.129], [7.407, 10.429, 22.133], [4.035, 10.012, 16.174], [1.042, 1.674, 22.411], [6.084, 5.139, 20.345], [1.043, 8.674, 22.414], [2.485, 8.676, 23.944], [2.484, 1.677, 23.937], [8.881, 3.425, 23.519], [1.043, 5.173, 22.412], [9.987, 3.437, 19.712], [1.155, 3.548, 18.471], [9.291, 1.792, 11.945], [6.294, 8.679, 22.42], [8.664, 8.323, 19.626], [9.938, 6.772, 19.844], [8.95, 5.112, 19.457], [4.877, 10.427, 21.938], [2.236, 5.281, 18.596], [4.558, 6.747, 16.677], [8.88, 10.427, 23.521], [7.738, 5.176, 23.948], [1.94, 1.626, 18.416], [10.179, 1.676, 23.891], [4.928, 5.176, 23.897], [2.156, 6.924, 22.13], [6.291, 1.678, 22.422], [1.476, 4.916, 14.442], [6.075, 5.491, 15.929], [3.63, 6.924, 23.522], [3.627, 3.424, 23.521], [9.882, 10.326, 19.779], [10.124, 6.924, 21.93], [4.927, 8.674, 23.894], [0.84, 10.311, 18.31], [2.484, 5.174, 23.943], [8.772, 1.661, 20.21], [6.309, 3.121, 18.135], [8.883, 6.925, 23.522], [7.737, 8.681, 23.948], [3.514, 7.077, 18.494], [4.932, 3.542, 19.736], [3.571, 5.106, 20.082], [4.876, 6.925, 21.938], [10.179, 5.173, 23.887], [4.876, 3.425, 21.939], [2.156, 3.426, 22.126], [10.179, 8.67, 23.89], [8.774, 0.928, 14.421], [4.087, 4.07, 17.84], [5.95, 8.682, 20.184], [0.932, 6.994, 18.42], [4.931, 6.786, 19.908], [0.846, 5.193, 20.324], [7.405, 6.928, 22.138], [7.469, 1.543, 18.731], [7.086, 8.69, 18.309], [6.027, 1.701, 20.31], [9.113, 2.551, 17.886], [2.45, 8.583, 16.715], [0.69, 8.702, 20.267], [7.88, 6.161, 15.722], [1.884, 2.246, 16.415], [3.292, 8.987, 20.026], [2.176, 3.325, 14.881], [5.336, 8.628, 16.736], [2.622, 2.104, 13.47], [1.827, 6.937, 15.196], [8.114, 7.664, 16.733], [3.896, 7.404, 14.799], [3.552, 1.906, 19.636], [2.057, 8.713, 18.619], [5.254, 3.235, 16.417], [3.319, 10.487, 18.059], [8.493, 10.349, 18.252], [2.772, 10.089, 14.571], [8.436, 6.461, 13.917], [9.093, 2.794, 15.857], [0.281, 7.671, 14.198], [4.671, 1.512, 16.314], [6.711, 1.152, 14.042], [4.028, 3.83, 15.083], [9.046, 4.884, 16.202], [4.449, 8.731, 13.298], [6.028, 0.028, 18.353]]}, "structure_after_r2SCAN": {"cell_angstrom": [10.5, 10.5, 29.0], "elements": "Si O Si Si Si O O O O Si O O Si O O O O O Si O O Si O O Si Si O Si O Si O O O O Si O O Si O Si O O O Si Si O Si Si Si O Si O O O Si O O O O O O O O Si O O O O O Si O O Hf O Hf O O O O O O Hf O O O Hf Hf O Hf O O Hf Hf Hf O O Hf O Hf O O Hf Hf Hf O Hf O O O Hf O O Hf Hf Hf O O O O O O Hf O O Hf O O O O O O O O O O Hf O O Hf Hf O O O O Nb O O Nb O O In O O O Nb Nb O O O O In O O In O O In O", "tags": "000010011100010000011100110110011101101110000110110000111001101111001000221212122212212122222111211121122122221122122121122111222221111112111111111111111111111111111111", "positions_angstrom": [[8.664, 9.329, 6.045], [10.185, 8.838, 5.984], [7.684, 6.596, 5.898], [7.259, 2.282, 8.324], [7.963, 1.296, 11.25], [2.057, 10.131, 5.966], [5.978, 1.662, 7.531], [2.571, 5.835, 11.219], [4.693, 7.441, 11.766], [2.822, 2.368, 8.902], [9.453, 3.037, 5.052], [3.985, 9.291, 7.442], [4.941, 5.082, 6.072], [9.952, 9.551, 9.915], [10.035, 4.465, 7.301], [1.264, 8.725, 8.03], [8.048, 9.364, 7.566], [1.68, 3.224, 8.098], [7.469, 8.053, 8.365], [3.47, 10.4, 12.173], [3.621, 7.342, 9.364], [2.447, 0.505, 13.355], [6.226, 5.941, 5.555], [8.746, 0.332, 5.435], [5.253, 4.391, 9.003], [3.988, 6.48, 10.715], [8.416, 2.32, 7.209], [9.903, 7.025, 13.132], [4.136, 3.24, 9.098], [5.539, 1.998, 5.985], [4.389, 0.881, 5.714], [9.31, 8.177, 12.159], [0.668, 7.312, 10.122], [7.824, 1.562, 9.654], [3.386, 0.126, 6.756], [2.716, 1.557, 10.335], [0.564, 4.809, 9.784], [2.026, 5.938, 5.919], [6.785, 1.898, 12.154], [3.226, 0.014, 10.541], [6.732, 3.742, 8.854], [6.88, 1.986, 5.062], [7.811, 8.13, 5.297], [4.512, 8.522, 8.743], [0.859, 4.606, 8.215], [0.214, 2.624, 14.259], [10.113, 1.388, 13.342], [1.22, 8.806, 6.409], [0.984, 5.934, 10.871], [5.064, 5.335, 10.294], [9.922, 4.499, 5.672], [8.8, 5.603, 5.276], [1.813, 5.718, 7.52], [5.887, 7.891, 8.224], [8.778, 8.957, 10.873], [10.546, 5.859, 12.178], [5.637, 10.059, 14.393], [4.932, 5.23, 7.675], [3.539, 5.602, 5.453], [1.98, 9.547, 10.358], [0.861, 0.365, 13.048], [0.9, 5.006, 5.156], [4.521, 9.798, 9.847], [0.835, 8.791, 9.562], [7.886, 8.002, 9.91], [2.902, 5.649, 16.57], [4.967, 3.49, 5.761], [1.839, 7.519, 5.666], [7.868, 10.167, 11.42], [8.409, 1.913, 5.638], [7.998, 6.759, 7.513], [3.024, 1.074, 7.999], [6.574, 5.083, 22.383], [7.685, 3.334, 22.092], [4.902, -0.013, 19.758], [10.407, 10.331, 21.895], [1.056, 1.474, 20.108], [8.016, 1.584, 23.906], [7.17, 2.695, 15.432], [5.207, 1.581, 23.858], [10.406, 3.326, 21.89], [3.909, 10.331, 23.481], [6.318, 6.764, 18.212], [2.437, 10.33, 22.089], [7.687, 10.336, 22.093], [4.266, 9.948, 16.124], [1.322, 1.58, 22.372], [6.356, 5.046, 20.296], [1.324, 8.581, 22.374], [2.765, 8.582, 23.904], [2.764, 1.583, 23.898], [9.161, 3.331, 23.479], [1.324, 5.08, 22.373], [10.258, 3.353, 19.686], [1.424, 3.451, 18.456], [9.425, 1.734, 11.895], [6.574, 8.585, 22.381], [8.947, 8.242, 19.588], [10.211, 6.683, 19.809], [9.221, 5.024, 19.44], [5.158, 10.334, 21.898], [2.495, 5.19, 18.556], [4.773, 6.7, 16.622], [9.161, 10.333, 23.481], [8.018, 5.082, 23.908], [2.204, 1.535, 18.371], [10.459, 1.582, 23.851], [5.208, 5.082, 23.857], [2.436, 6.831, 22.09], [6.571, 1.584, 22.382], [1.643, 4.876, 14.427], [6.283, 5.424, 15.91], [3.91, 6.83, 23.482], [3.907, 3.331, 23.481], [10.155, 10.243, 19.742], [10.404, 6.83, 21.891], [5.208, 8.58, 23.854], [1.108, 10.219, 18.274], [2.764, 5.081, 23.903], [9.043, 1.578, 20.181], [6.544, 3.024, 18.097], [9.164, 6.831, 23.482], [8.018, 8.587, 23.908], [3.764, 6.99, 18.463], [5.194, 3.454, 19.705], [3.842, 5.021, 20.04], [5.156, 6.831, 21.898], [10.459, 5.079, 23.848], [5.156, 3.331, 21.899], [2.436, 3.333, 22.086], [10.46, 8.576, 23.85], [8.945, 0.873, 14.377], [4.311, 3.969, 17.811], [6.23, 8.591, 20.146], [1.19, 6.911, 18.373], [5.206, 6.69, 19.864], [1.123, 5.118, 20.281], [7.686, 6.834, 22.098], [7.74, 1.465, 18.701], [7.359, 8.615, 18.29], [6.299, 1.613, 20.273], [9.373, 2.483, 17.855], [2.696, 8.486, 16.674], [0.976, 8.611, 20.224], [8.084, 6.106, 15.743], [2.078, 2.176, 16.365], [3.571, 8.898, 19.988], [2.38, 3.296, 14.865], [5.568, 8.567, 16.678], [2.787, 2.074, 13.453], [2.017, 6.888, 15.17], [8.39, 7.606, 16.734], [4.093, 7.351, 14.746], [3.82, 1.812, 19.591], [2.328, 8.62, 18.593], [5.48, 3.18, 16.381], [3.581, 10.389, 18.025], [8.765, 10.276, 18.227], [2.943, 10.048, 14.546], [8.59, 6.454, 13.95], [9.31, 2.755, 15.829], [0.48, 7.645, 14.139], [4.917, 1.434, 16.283], [6.882, 1.121, 14.027], [4.239, 3.746, 15.048], [9.271, 4.834, 16.182], [4.571, 8.721, 13.255], [6.296, -0.054, 18.314]]}, "run_times": ["melt and quench of 2 cells with the learned potential PET-MAD, 64 runs (168 atoms): 4,223 to 6,777 s each on 4 vCPUs (AMD EPYC).", "r²SCAN relaxation, 127 runs (168 atoms): 143 to 1,041 s each on 16 vCPUs (AMD EPYC, Intel Xeon).", "HSE06 single point, 4 runs (168 atoms): 606 to 761 s each on 16 vCPUs (AMD EPYC, Intel Xeon)."]}